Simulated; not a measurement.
{"formula": "CdO", "space_group": "Fm-3m", "property": "sound speeds, the Debye temperature, and rough estimates of the thermal conductivity", "method": {"name": "Christoffel's equation for sound, starting from the crystal as relaxed in revTPSS", "program": "VASP 6.6.1", "run_in": "revTPSS", "by_quantity": ["Debye temperature, longitudinal speed of sound, transverse speed of sound: revTPSS, from the elastic constants"], "in_general": "The elastic constants, from strained cells in the ground state's own method, give the speeds and the Debye temperature. Cahill's model gives the conductivity of a glass, and Slack's formula a rough one for the crystal, with no scattering calculated and the anharmonicity guessed from Poisson's ratio. In our test on 51 measured crystals, with r²SCAN's elastic constants, Slack's was typically off by a factor of 2.6, either way. The ground state's own program gives the stresses. Our own scripts fit the elastic constants to them, and apply the published formulas."}, "values": {"longitudinal_sound_speed_of_a_polycrystal_in_km/s": 5.04, "shear_sound_speed_of_a_polycrystal_in_km/s": 2.42, "Debye_mean_of_the_sound_speeds_in_km/s": 2.72, "highest_sound_speed_in_any_direction_in_km/s": 5.19, "lowest_sound_speed_in_any_direction_in_km/s": 2.28, "acoustic_impedance_of_a_polycrystal_in_MRayl": 41.1, "Debye_temperature_from_the_elastic_constants_in_K": 344, "least_lattice_thermal_conductivity_at_300_K_by_Cahill's_model_in_W/(m_K)": 0.89, "lattice_thermal_conductivity_at_300_K_by_Slack's_formula_in_W/(m_K)": null}, "structure": {"cell": {"a": 4.71}, "sites": [["Cd", "4a", 0, 0, 0], ["O", "4b", 0.5, 0.5, 0.5]], "relaxed_in": "revTPSS", "starting_structure": "a measured one from the Crystallography Open Database"}, "notes_on_the_results": {"notes": ["Sound, from the elastic constants by VASP's revTPSS: in a polycrystal 5.04 km/s lengthwise and 2.42 in shear, from a bulk modulus of 143 GPa, a shear modulus of 48.0 GPa and a density of 8.16 g/cm³. Its acoustic impedance is 41.1 MRayl.", "The three waves' speeds in km/s are 5.19, 2.28 and 2.28 along a. Over all directions they range from 2.28 to 5.19.", "Debye temperature: 344 K, from a mean speed of 2.72 km/s, which is over the single crystal's directions and weights the slowest waves most.", "Cahill's model gives 0.89 W/(m K) at 300 K for the conductivity that its lattice would have as a glass, which is roughly the least that it could have.", "In revTPSS it is a metal, whose electrons carry and scatter heat, so Slack's estimate is left out."]}, "run_times": {"this_calculation": ["The learned potential PET-OMat, finite-difference Hessian to precondition DFT's relaxation, 2 runs (2 atoms): 1 s each on 4 vCPUs (AMD EPYC).", "VASP, revTPSS relaxation in a fixed cell for the elastic constants, 2 runs (2 atoms, 25×25×25 k-mesh, 1 step): 2.1 to 2.5 min each on 16 vCPUs.", "Together these used 73 vCPU-minutes."]}}